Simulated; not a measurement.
{"conductor": "Mo (bcc)", "grain_boundary": "asymmetric 61.9° boundary (1 -5 5)/(-7 -1 1) (Σ17)", "guest": "C", "series": ["One C atom in each repeat of the asymmetric 61.9° boundary (1 -5 5)/(-7 -1 1) (Σ17) of Mo (bcc)"], "method_of_the_energies": "Plane-wave PAW DFT in our DFT code, at 0 K, without vibrations or spin–orbit coupling. The periodic cell has 276 atoms, and two boundaries about 15 Å apart, which an inversion makes alike. r²SCAN relaxed its atoms (to 0.015 eV/Å, on a coarser mesh, and without the program's test for saddles) and its third vector. The energies are single points on a mesh of 14 k-points in the whole zone, in a single layer along the normal, with a Gaussian smearing of 0.15 eV extrapolated to none, and with the search for lower electronic states on. Those in PBEsol and RPBE are on r²SCAN's structures, scaled evenly to each method's own bulk volume. The plane waves fade out smoothly around 540 eV in r²SCAN, 510 eV in PBEsol and 510 eV in RPBE. The segregation energy is the cost of moving the guest to the boundary from the perfect crystal, so a negative one favours the boundary. In the perfect crystal the guest has the lowest of 2 forms that r²SCAN relaxed, in holes that a learned potential proposed or in an atom's place. That cell is fixed, and has 144 sites and 64 k-points. Any of the host's atoms that are gained or lost count at the bulk's energy. The clean boundary has the same cutoffs and k-points.", "method_of_the_resistance": "Landauer transmission at zero bias between two semi-infinite perfect crystals, from plane-wave PAW DFT in our DFT code, in r²SCAN, PBEsol and LAK (the meta-GGA of Lebeda, Aschebrock and Kümmel), all on one structure. The junction's potential comes from a slab of 411 atoms, with about 15 Å or more of each crystal, k-points that span 38 Å or more, a Gaussian smearing of 0.1 eV and no search for lower electronic states. Each crystal's potential comes from a bulk run of its own. The plane waves fade out smoothly around 540 eV in r²SCAN, 510 eV in PBEsol and 570 eV in LAK. The conductance per area, G, is averaged over the electrons' energies at 300 K, with the atoms at rest, and is summed over 38 inequivalent k-points in r²SCAN, on a fixed mesh of 12×6. With G₁ and G₂ the perfect crystals' ballistic conductances, the specific resistance is 1/G − (1/G₁ + 1/G₂)/2, a formula that takes the arriving electrons' directions to be randomised. 1 fΩ m² is 10⁻¹⁵ Ω m². The junction is one boundary of the periodic cell, cut midway to the next on each side, and not relaxed again. The program's second, refined self-consistent run was left out.", "structure_found_by": "The clean boundary is the lowest that r²SCAN relaxed after a search on learned potentials. The learned potential PET-MAD relaxed one C atom in each of 236 of the boundary's holes, which gave 64 unlike sites that lie within 4 Å of its plane and beside a disturbed atom. This series takes that potential's three lowest, and others spread evenly over its ranks. This one was number 3 from the lowest, and r²SCAN relaxed it, with no annealing. The guests repeat with the cell.", "tests": "For three lone O and C atoms at such boundaries in Ru and Cu, finer meshes at the boundary changed the segregation energy by at most 0.025 eV (2.5%). A finer sum over k-points, with 15 Å of each crystal in place of 11, changed the added resistance by at most 3% of itself. Thicker grains weren't tested with a guest. Without one, grains about 1.7 times as thick changed the resistance by 7% in MoSi2, by 4% in Cu and by under 2% in seven other conductors. On 15 ordered grain boundaries in 11 conductors, 25 Å of each crystal in the slab changed the resistance by at most 0.5%. As a second code, SIESTA with TBtrans repeated 21 of our smaller general boundaries and faults in PBEsol, on the same structures and by the same formula. Of those, 9 had guests, and all were drawn at random. Our DFT code's whole resistance differed from SIESTA's by a median 0.9%, and by at most 19%.", "lab_check": "We found no usable measurement of what a known amount of an impurity adds to a boundary's resistance. On elemental metals' clean boundaries this method missed its lab check, as in earlier studies, since real polycrystals resisted up to several times as much. These energies haven't been compared with measurements.", "geometry": {"chosen": "At random, from the boundaries with unlike planes on the two sides that fit a small periodic cell, are turned by over 15° and lie over 10° from a symmetric one, leaving out those near Σ3 to Σ11. It stands for a general boundary, but isn't a draw from a real film's.", "lower grain": {"plane": "(1 -5 5)", "along_x": "[0 -1 -1]"}, "upper grain": {"plane": "(-7 -1 1)", "along_x": "[0 -1 -1]"}, "disorientation_deg": 61.9, "that_smallest_equivalent_rotation's_axis_from_the_boundary's_normal_deg": 37, "sigma": 17, "largest_strain_of_either_grain_in_the_plane_percent": 0.0, "r²SCAN_lattice_constants_A": [3.151, 3.151, 3.151]}, "guests_per_nm2": 0.71, "segregation_energy_eV": {"r²SCAN": -1.82, "PBEsol": -1.82, "RPBE": -1.61}, "resistance": {"r²SCAN": {"specific_resistance_fOhm_m2": 0.927, "conductance_per_fOhm_m2": 0.5685, "perfect_crystal's_ballistic_conductance_per_fOhm_m2": {"lower grain": 1.17, "upper grain": 1.24}, "percent_of_channels_reflected": {"lower grain": 51.4, "upper grain": 54.0}, "percent_that_must_reflect_for_want_of_a_channel_at_the_same_wavevector_of_this_cell": {"lower grain": 4.0, "upper grain": 9.0}, "change_in_the_resistance_on_every_other_k_point_percent": 0.4}, "PBEsol": {"specific_resistance_fOhm_m2": 0.88, "conductance_per_fOhm_m2": 0.5938, "perfect_crystal's_ballistic_conductance_per_fOhm_m2": {"lower grain": 1.21, "upper grain": 1.28}, "percent_of_channels_reflected": {"lower grain": 51.0, "upper grain": 53.5}, "percent_that_must_reflect_for_want_of_a_channel_at_the_same_wavevector_of_this_cell": {"lower grain": 4.0, "upper grain": 9.0}, "change_in_the_resistance_on_every_other_k_point_percent": 0.0}, "LAK": {"specific_resistance_fOhm_m2": 0.991, "conductance_per_fOhm_m2": 0.5405, "perfect_crystal's_ballistic_conductance_per_fOhm_m2": {"lower grain": 1.13, "upper grain": 1.2}, "percent_of_channels_reflected": {"lower grain": 52.2, "upper grain": 54.9}, "percent_that_must_reflect_for_want_of_a_channel_at_the_same_wavevector_of_this_cell": {"lower grain": 4.0, "upper grain": 10.0}, "change_in_the_resistance_on_every_other_k_point_percent": 1.8}}, "its_range_across_methods_as_percent_of_their_mean": 11.9, "resistivity_that_one_such_boundary_across_a_line_every_10_nm_would_add_uOhm_cm": {"r²SCAN": 9.27, "PBEsol": 8.8, "LAK": 9.91}, "the_clean_boundary": {"r²SCAN_energy_J_m2": 1.98, "specific_resistance_fOhm_m2": {"r²SCAN": 0.952, "PBEsol": 0.899, "LAK": 1.02}}, "added_resistance": {"fOhm_m2": {"r²SCAN": -0.025, "PBEsol": -0.019, "LAK": -0.034}, "as_percent_of_the_clean": {"r²SCAN": -2.6, "PBEsol": -2.1, "LAK": -3.3}, "agreement": "Every method has the resistance fall.", "fOhm_m2_on_every_other_k_point": {"r²SCAN": -0.022, "PBEsol": -0.016, "LAK": -0.03}}, "the_boundary": {"about": "In r²SCAN, against the perfect crystal with as many atoms. An atom is disturbed if its dozen or so nearest neighbours lie, as a root mean square, over 0.27 Å from their places on either side. Those counts, the distances and the holes are of the host's atoms alone. A guest's neighbours reach to 1.25 times its shortest bond to another element, allowing for the atoms' sizes.", "guests": [{"height_over_the_boundary's_plane_A": 0.6, "neighbours_A": [["Mo", 2.19], ["Mo", 2.22], ["Mo", 2.24], ["Mo", 2.26], ["Mo", 2.27], ["Mo", 2.37], ["Mo", 2.46], ["Mo", 2.53]], "Voronoi_volume_A3": 10.5, "Bader_charge_e": -1.47}], "the_guest_in_the_bulk": {"sort": "an added atom", "neighbours_A": [["Mo", 1.95], ["Mo", 1.95], ["Mo", 2.18], ["Mo", 2.18], ["Mo", 2.18], ["Mo", 2.18]], "Voronoi_volume_A3": 9.2, "Bader_charge_e": -1.56}, "farthest_that_a_host_atom_moved_A": 0.41, "with_the_guests": {"repeat's_area_A2": 141.8, "excess_volume_A3_per_A2": 0.28, "disturbed_atoms_per_nm2": 29.6, "thickness_of_their_layer_A": 5.3, "change_in_pairs_within_3.8_A_per_nm2": {"Mo–Mo": -9.9}, "shortest_distances_A": {"Mo–Mo": {"here": 2.4, "in_the_bulk": 2.73}}, "roomiest_hole's_distance_to_its_atoms_A": {"here": 2.23, "in_the_bulk": 1.76}}, "clean": {"repeat's_area_A2": 141.8, "excess_volume_A3_per_A2": 0.24, "disturbed_atoms_per_nm2": 29.6, "thickness_of_their_layer_A": 5.2, "change_in_pairs_within_3.8_A_per_nm2": {"Mo–Mo": -5.6}, "shortest_distances_A": {"Mo–Mo": {"here": 2.39, "in_the_bulk": 2.73}}, "roomiest_hole's_distance_to_its_atoms_A": {"here": 2.19, "in_the_bulk": 1.76}}}, "structure": {"repeat_in_the_plane_A": [[8.9117, 0.0, 0.0], [2.2279, 15.9106, 0.0]], "lower_crystal": {"fills_the_heights_below_A": -0.11, "vectors_A": [[-4.4558, 0.0, 0.0], [-2.2279, -15.9106, 0.0], [2.2279, 1.5599, 0.2206]], "atoms_A": [["Mo", 7.798, 7.955, 0.0]]}, "atoms_between_A": [["Mo", 7.798, 7.955, -0.001], ["Mo", 3.342, 7.955, 0.001], ["Mo", 10.02, 9.51, 0.223], ["Mo", 5.562, 9.51, 0.224], ["Mo", 3.332, 11.066, 0.442], ["Mo", 7.788, 11.065, 0.441], ["Mo", 10.014, 12.623, 0.669], ["Mo", 5.56, 12.624, 0.671], ["Mo", 3.335, 14.187, 0.88], ["Mo", 7.79, 14.184, 0.883], ["Mo", 10.029, 15.754, 1.091], ["Mo", 5.571, 15.754, 1.091], ["Mo", 5.58, 1.419, 1.303], ["Mo", 1.128, 1.42, 1.304], ["Mo", 7.811, 2.987, 1.528], ["Mo", 3.355, 2.987, 1.531], ["Mo", 5.577, 4.546, 1.774], ["Mo", 1.122, 4.546, 1.774], ["Mo", 3.346, 6.091, 2.008], ["Mo", 7.801, 6.089, 2.009], ["Mo", 1.11, 7.641, 2.232], ["Mo", 5.567, 7.64, 2.233], ["Mo", 7.788, 9.197, 2.431], ["Mo", 3.333, 9.197, 2.434], ["Mo", 5.553, 10.754, 2.657], ["Mo", 10.008, 10.752, 2.658], ["Mo", 3.327, 12.309, 2.884], ["Mo", 7.782, 12.308, 2.885], ["Mo", 10.026, 13.868, 3.076], ["Mo", 5.557, 13.87, 3.081], ["Mo", 7.802, 15.442, 3.262], ["Mo", 3.356, 15.442, 3.271], ["Mo", 7.824, 1.114, 3.47], ["Mo", 3.367, 1.114, 3.476], ["Mo", 5.592, 2.691, 3.714], ["Mo", 1.139, 2.689, 3.718], ["Mo", 7.807, 4.251, 3.993], ["Mo", 3.351, 4.246, 4.0], ["Mo", 1.114, 5.784, 4.281], ["Mo", 5.568, 5.783, 4.282], ["Mo", 3.333, 7.309, 4.442], ["Mo", 7.788, 7.308, 4.446], ["Mo", 10.011, 8.883, 4.634], ["Mo", 5.556, 8.883, 4.636], ["Mo", 3.314, 10.466, 4.85], ["Mo", 7.763, 10.463, 4.853], ["Mo", 5.536, 12.016, 5.122], ["Mo", 9.998, 12.012, 5.124], ["Mo", 7.789, 13.55, 5.268], ["Mo", 3.326, 13.566, 5.313], ["Mo", 10.045, 15.122, 5.413], ["Mo", 5.591, 15.135, 5.453], ["Mo", 5.621, 0.806, 5.591], ["Mo", 1.179, 0.806, 5.608], ["Mo", 7.836, 2.417, 5.861], ["Mo", 3.396, 2.398, 5.884], ["Mo", 5.584, 3.945, 6.22], ["Mo", 1.121, 3.948, 6.22], ["Mo", 3.329, 5.466, 6.605], ["Mo", 7.783, 5.467, 6.607], ["Mo", 3.325, 8.474, 6.654], ["Mo", 7.781, 8.475, 6.658], ["Mo", 1.101, 6.97, 6.893], ["Mo", 5.555, 6.972, 6.897], ["Mo", 9.956, 10.094, 7.053], ["Mo", 5.5, 10.09, 7.059], ["Mo", 7.714, 11.72, 7.372], ["Mo", 3.253, 11.702, 7.384], ["Mo", 5.506, 13.33, 7.555], ["Mo", 7.824, 14.915, 7.558], ["Mo", 9.982, 13.344, 7.571], ["Mo", 3.382, 14.946, 7.639], ["Mo", 7.939, 0.545, 7.64], ["Mo", 3.414, 0.574, 7.753], ["Mo", 1.181, 1.997, 7.971], ["Mo", 5.669, 1.927, 7.981], ["Mo", 3.338, 3.494, 8.419], ["Mo", 7.793, 3.457, 8.436], ["Mo", 5.493, 4.947, 8.881], ["Mo", 1.023, 4.987, 8.888], ["Mo", 3.154, 9.308, 8.906], ["Mo", 7.609, 9.31, 8.907], ["Mo", 9.831, 11.378, 9.318], ["Mo", 5.399, 11.375, 9.321], ["C", 5.171, 0.096, 9.408], ["Mo", 7.643, 6.627, 9.468], ["Mo", 3.195, 6.628, 9.479], ["Mo", 3.143, 13.447, 9.668], ["Mo", 7.586, 13.494, 9.672], ["Mo", 9.545, 15.757, 9.939], ["Mo", 5.289, 15.583, 10.042], ["Mo", 9.825, 8.826, 10.212], ["Mo", 5.368, 8.829, 10.213], ["Mo", 0.847, 2.139, 10.454], ["Mo", 5.228, 2.108, 10.458], ["Mo", 3.124, 11.07, 10.761], ["Mo", 7.585, 11.07, 10.762], ["Mo", 7.579, 4.311, 10.865], ["Mo", 3.138, 4.306, 10.866], ["Mo", 9.777, 13.266, 11.133], ["Mo", 5.324, 13.233, 11.17], ["Mo", 5.358, 6.425, 11.236], ["Mo", 0.904, 6.42, 11.239], ["Mo", 3.045, 15.469, 11.491], ["Mo", 7.502, 15.459, 11.594], ["Mo", 7.58, 8.548, 11.79], ["Mo", 3.119, 8.55, 11.79], ["Mo", 7.519, 1.78, 11.876], ["Mo", 3.054, 1.763, 11.918], ["Mo", 9.8, 10.741, 12.277], ["Mo", 5.345, 10.731, 12.288], ["Mo", 0.866, 3.96, 12.331], ["Mo", 5.324, 3.976, 12.35], ["Mo", 3.093, 12.95, 12.715], ["Mo", 7.56, 12.946, 12.724], ["Mo", 7.563, 6.123, 12.778], ["Mo", 3.103, 6.122, 12.78], ["Mo", 9.784, 15.167, 13.066], ["Mo", 5.298, 15.153, 13.098], ["Mo", 5.335, 8.265, 13.295], ["Mo", 9.791, 8.267, 13.297], ["Mo", 0.855, 1.43, 13.472], ["Mo", 5.312, 1.442, 13.486], ["Mo", 3.104, 10.445, 13.788], ["Mo", 7.561, 10.44, 13.794], ["Mo", 7.552, 3.616, 13.91], ["Mo", 3.088, 3.618, 13.916], ["Mo", 9.783, 12.645, 14.208], ["Mo", 5.325, 12.644, 14.222], ["Mo", 5.327, 5.797, 14.371], ["Mo", 0.87, 5.798, 14.373], ["Mo", 3.085, 14.849, 14.596], ["Mo", 7.549, 14.842, 14.621], ["Mo", 3.104, 7.96, 14.875], ["Mo", 7.557, 7.962, 14.876], ["Mo", 7.542, 1.137, 14.977], ["Mo", 3.085, 1.129, 14.991], ["Mo", 9.787, 10.133, 15.338], ["Mo", 5.332, 10.135, 15.351]], "upper_crystal": {"fills_the_heights_above_A": 15.387, "vectors_A": [[-4.4558, 0.0, 0.0], [2.228, -15.9106, 0.0], [0.0, -6.8634, 0.2206]], "atoms_A": [["Mo", 9.779, 3.296, 15.498]]}}, "run_times": ["relaxations of the guest in the boundary's holes, on the learned potential PET-MAD (276 atoms): 511 s on 32 vCPUs (Intel Xeon).", "r²SCAN relaxation of the boundary with its guest, in our DFT code (276 atoms): 24 s on one H200.", "r²SCAN single points of the grains' perfect crystals, in our DFT code (1 atoms): 9 s on one H200.", "r²SCAN relaxation of the clean boundary, in our DFT code (274 atoms): 12 s on one H200.", "relaxations of the guest in the perfect crystal's holes, on the learned potential PET-MAD (145 atoms): 44 s on 32 vCPUs (AMD EPYC).", "r²SCAN relaxation of the guest in the perfect crystal, in our DFT code, 2 runs (144 to 145 atoms): 14 to 24 s each on one H200.", "r²SCAN single point of the perfect supercell, in our DFT code, 2 runs (144 atoms): 8 to 79 s each on one H200.", "r²SCAN single point of the guest in the perfect crystal, in our DFT code (145 atoms): 89 s on one H200.", "PBEsol relaxation of the bulk, in our DFT code (1 atoms): 7 s on 16 vCPUs (AMD EPYC).", "PBEsol single point of the guest in the perfect crystal, in our DFT code (145 atoms): 55 s on one H200.", "PBEsol single point of the perfect supercell, in our DFT code (144 atoms): 38 s on one H200.", "RPBE relaxation of the bulk, in our DFT code (1 atoms): 9 s on 16 vCPUs (AMD EPYC).", "RPBE single point of the guest in the perfect crystal, in our DFT code (145 atoms): 60 s on one H100.", "RPBE single point of the perfect supercell, in our DFT code (144 atoms): 38 s on one H200.", "r²SCAN single point of the bicrystal with its guests, in our DFT code (276 atoms): 150 s on one H200.", "r²SCAN single points of the grains' perfect crystals, in our DFT code (1 atoms): 15 s on one H100.", "PBEsol single point of the bicrystal with its guests, in our DFT code (276 atoms): 76 s on one H200.", "PBEsol single points of the grains' perfect crystals, in our DFT code (1 atoms): 26 s on one H200.", "RPBE single point of the bicrystal with its guests, in our DFT code (276 atoms): 86 s on one H100.", "RPBE single points of the grains' perfect crystals, in our DFT code (1 atoms): 10 s on one H200.", "r²SCAN single point of the bicrystal, in our DFT code (274 atoms): 152 s on one H200.", "PBEsol single point of the bicrystal, in our DFT code (274 atoms): 77 s on one H200.", "RPBE single point of the bicrystal, in our DFT code (274 atoms): 82 s on one H200.", "r²SCAN transmission in our DFT code, 2 runs (410 to 411 atoms): 489 to 498 s each on one H200.", "PBEsol transmission in our DFT code, 2 runs (410 to 411 atoms): 430 to 444 s each on one H200.", "LAK transmission in our DFT code, 2 runs (410 to 411 atoms): 513 to 573 s each on one H200.", "r²SCAN relaxation of the boundary with its guests taken out again, in our DFT code (274 atoms): 26 s on one H200."]}